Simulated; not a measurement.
{"formula": "CaSiO3", "space_group": "P-1", "property": "lattice thermal conductivity", "of": {"temperature_K": 300}, "method": {"name": "the phonons' Boltzmann equation with three-phonon, four-phonon and isotope scattering, and wave-like tunnelling between branches, on forces from r²SCAN", "program": "The DFT code, phono3py 4.13 and FourPhonon 1.3, with our own scripts for the force constants", "known_error": "In our test of r²SCAN near 300 K on 44 crystals that are bonded in three dimensions, it lay typically 13% above single crystals' measured values and 50% above polycrystals', and one in ten was off by a factor of 2."}, "notes": ["The conductivity is a mean over directions, for the perfect lattice as it is at 0 K, whether or not that survives to this temperature.", "The force constants were fitted to the forces in 142 randomly displaced supercells, with Born charges found by perturbation theory with r²SCAN.", "The strongest bonds set the cubic forces' share, which says little of a loosely held atom.", "The carriers' medians are weighted by the heat that each mode carries, and that of the free path needn't be the product of the other two. These medians follow whichever modes still carry the heat, so more scattering can raise them.", "Branches are counted from the lowest at each wavevector.", "The phonons' mesh has 175 wavevectors, and a listed mode's share of the heat is that of all its equivalent wavevectors together. The modes nearest Γ also stand for the longer waves that the mesh misses, so their shares, and those of the lowest frequencies, depend on the mesh.", "Tunnelling between branches is in the conductivity, and is left out of the shares of the heat and of the medians. Tunnelling isn't calculated again for any figure in grains, with one isotope or without four-phonon scattering.", "The grains' walls are taken to scatter every phonon.", "Wavevectors q are in the reciprocal axes of the conventional cell.", "The remaining notes are on the crystal's structure and ground state.", "A real form can lie above another if it is made at high pressure or temperature. DFT can also misrank two forms, as r²SCAN puts rutile above anatase, and hcp Co above bcc.", "The gap in r²SCAN is typically 20 to 30% too narrow, by our tests."], "structure": {"cell": {"a": 6.654, "b": 6.696, "c": 9.274, "alpha": 69.76, "beta": 83.46, "gamma": 75.98}, "sites": [["Ca", "2i", 0.074, 0.4217, 0.3353], ["Ca", "2i", 0.2378, 0.2553, 0.0006], ["Ca", "2i", 0.4098, 0.768, 0.3525], ["Si", "2i", 0.0432, 0.0218, 0.6986], ["Si", "2i", 0.2704, 0.7737, 0.9844], ["Si", "2i", 0.3929, 0.6609, 0.7063], ["O", "2i", 0.0428, 0.7306, 0.4037], ["O", "2i", 0.1282, 0.6002, 0.0602], ["O", "2i", 0.1367, 0.0044, 0.8627], ["O", "2i", 0.1394, 0.1107, 0.2641], ["O", "2i", 0.2454, 0.9011, 0.6133], ["O", "2i", 0.2677, 0.471, 0.7432], ["O", "2i", 0.3858, 0.8434, 0.0947], ["O", "2i", 0.4124, 0.3836, 0.4058], ["O", "2i", 0.4537, 0.6899, 0.8648]], "relaxed_in": "r²SCAN", "starting_structure": "a measured one from the Crystallography Open Database"}, "values": {"conductivity_W_per_m_K": 3.0, "conductivity_by_axis_W_per_m_K": {"a": 2.8, "b": 2.8, "c": 2.8}, "principal_conductivities_W_per_m_K": [2.3, 2.9, 3.7], "isotopically_pure_conductivity_W_per_m_K": 3.0, "conductivity_in_100_nm_grains_W_per_m_K": 2.4, "lattice_thermal_diffusivity_mm2_per_s": 1.3, "isochoric_heat_capacity_MJ_per_m3_K": 2.25, "heat_carriers": {"median_free_path_nm": 19, "median_speed_km_per_s": 3.3, "median_lifetime_ps": 4.8, "percent_of_heat_capacity_that_carries_half_the_heat": 0.72}, "frequency_below_which_heat_is_carried_cm-1": {"50%": 69, "90%": 200}, "percent_of_heat_by_frequency_cm-1": {"0 to 50": 29, "50 to 100": 43, "100 to 150": 12, "150 to 200": 6, "200 to 250": 3, "250 to 300": 2, "over 300": 5}, "percent_of_heat_by_branch": {"1": 25, "2": 27, "3": 18, "4": 4, "5": 3, "6": 2, "7 to 90": 21}, "modes_that_carry_the_most_heat": [{"branch": 1, "at": "q = (1/7, 0, 0)", "equivalent_wavevectors": 2, "frequency_cm-1": 24, "speed_km_per_s": 3.5, "lifetime_ps": 35, "percent_of_heat": 3.2}, {"branch": 3, "at": "q = (0, 0, 1/5)", "equivalent_wavevectors": 2, "frequency_cm-1": 59, "speed_km_per_s": 7.3, "lifetime_ps": 7.2, "percent_of_heat": 3.1}, {"branch": 2, "at": "q = (0, 0, 1/5)", "equivalent_wavevectors": 2, "frequency_cm-1": 28, "speed_km_per_s": 3.6, "lifetime_ps": 27, "percent_of_heat": 3.0}, {"branch": 2, "at": "q = (1/7, 0, 0)", "equivalent_wavevectors": 2, "frequency_cm-1": 29, "speed_km_per_s": 3.8, "lifetime_ps": 24, "percent_of_heat": 2.7}, {"branch": 3, "at": "q = (1/7, 0, 0)", "equivalent_wavevectors": 2, "frequency_cm-1": 51, "speed_km_per_s": 6.7, "lifetime_ps": 7.3, "percent_of_heat": 2.5}, {"branch": 1, "at": "q = (1/7, 0, −1/5)", "equivalent_wavevectors": 2, "frequency_cm-1": 42, "speed_km_per_s": 4.0, "lifetime_ps": 22, "percent_of_heat": 2.5}, {"branch": 2, "at": "q = (0, 1/5, 0)", "equivalent_wavevectors": 2, "frequency_cm-1": 46, "speed_km_per_s": 4.4, "lifetime_ps": 12, "percent_of_heat": 2.5}, {"branch": 1, "at": "q = (0, 1/5, 0)", "equivalent_wavevectors": 2, "frequency_cm-1": 42, "speed_km_per_s": 3.9, "lifetime_ps": 12, "percent_of_heat": 2.0}], "heat_capacity_weighted_anharmonic_linewidth_percent_of_frequency": 2.0, "cubic_forces_at_classical_thermal_displacements_percent_of_harmonic": 14, "four_phonon_percent_of_heat_carrying_phonons_scattering": 7, "tunnelling_percent_of_conductivity": 17}, "measured": ["Measured: thermal conductivity 2.5 W/(m K) (wollastonite).", "Measured: thermal conductivity 4.04 W/(m K) (wollastonite, 298 K).", "Measured: thermal conductivity 2.6 W/(m K) (wollastonite, ceramic).", "Measured: thermal conductivity 4.03 W/(m K) (wollastonite, polycrystal, 298 K, mineral aggregate, average over orientations)."], "ground_state": {"method": "r²SCAN", "program": "dft", "energy_above_hull_meV_per_atom": 14, "magnetic_order": "none"}, "notes_on_the_results": {"notes": ["The direction of the lowest principal value lies 38° from b.", "The conductivity would be 7% higher without four-phonon scattering, and unchanged in the relaxation-time approximation.", "Our own correction for the longest sound waves, which phono3py's mesh samples poorly, gives 15% of the conductivity.", "A separate calculation of its harmonic spectrum, by frozen waves, found no imaginary mode at its own wavevectors.", "The remaining notes are on the crystal's structure and ground state.", "The crystal lies 14 meV per atom above another structure of this formula, a measured one (COD 9005777) in space group P-1 too but with its atoms arranged differently."]}, "run_times": {"this_property": ["Drawing of randomly displaced supercells: 6 s on 4 vCPUs (AMD EPYC).", "r²SCAN single point, 142 runs: from 6 s (90 atoms, 4 k-points) to 38 s (150 atoms, 6 k-points) on 16 vCPUs, summing to 35 min.", "r²SCAN single point, 4 runs (90 atoms, 2 k-points): 14 to 17 s each on 4 vCPUs (AMD EPYC), summing to 61 s.", "r²SCAN DFPT permittivity and Born charges with their ground state (30 atoms, 32 k-points, further k-points of its own for the field's response): 17 s on 16 vCPUs (AMD EPYC).", "phono3py and FourPhonon, phonon Boltzmann transport with three-phonon scattering and randomly sampled four-phonon processes, after a fit of force constants to given forces (30 atoms, 175 three-phonon q-points): 35 min on 32 vCPUs (Intel Xeon).", "Together these used 28 vCPU-hours."]}}